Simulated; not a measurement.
{"molecule": "2-C4F6", "what": "The cross section and rate for the ionisation of hexafluoro-2-butyne by electrons, with its polarisability, in the gas", "formula": "C4F6", "smiles": "FC(F)(F)C#CC(F)(F)F", "about": "Each species is calculated as one molecule in vacuum, in its lowest form found. Molecules are chosen to fill series, and some have never been made.", "series": ["The ions of unsaturated perfluorocarbons, in the gas"], "method": {"structure": "The lowest form found of the neutral, a singlet, from starts that the learned potential OrbMol-v2 proposed. It was relaxed in ωB97X-D3(BJ), in PySCF.", "cross_section": "The binary-encounter-Bethe (BEB) model of Kim and Rudd (Phys. Rev. A 50, 3954), a formula with no fitted constant, on the binding and kinetic energies of Hartree–Fock orbitals from PySCF 2.15.1. Those are in def2-TZVP. The level with the largest share (99%) of the orbital that ωB97X-D3(BJ)'s ion lacks is moved to ωB97M-V's vertical ionisation energy, as is any that lies above that, and the others keep Hartree–Fock's energies, which are often too deep. The rates depend strongly on those levels, so they're rougher than the peak. It's the total over all the ions that a collision gives, but leaves out excitation followed by autoionisation. Orbitals of like energies are listed together.", "on_G₀W₀'s_levels": "The same sum, on ωB97X-D3(BJ)'s orbitals in that basis, with their binding energies from PySCF's G₀W₀ (density-fitted, by analytic continuation), and with no level moved. Each estimates a band of the photoelectron spectrum, without spin–orbit coupling, though beyond about 20 eV a real band often breaks up into satellites. Levels that DFT puts deeper than 40 eV only keep DFT's energies, and are marked so. A level's make-up is Löwdin's, in the free atoms' orbitals.", "dipole_and_polarisability": "ωB97M-V without its VV10 term, in PySCF, with all electrons in x2c-TZVPPall and diffuse functions. The polarisability is the electronic part alone, from the dipole in small static fields."}, "checks_against_measurements": ["On 13 measured peak cross sections of main-group molecules (etchants, CO2 and halides of Si, Ga, Ge and Sn), BEB on Hartree–Fock's levels is off by a mean of 1.54 Å² (20.6%), and it misses the limits that were set beforehand (20% in values, 50% in their differences, and 85% of those with the right sign). Its mean signed error is -9.8%, and its largest is 3.71 Å². Its differences between related molecules are 38% off, and 10 of the 11 that are clearly not zero have the right sign. On those 13, BEB on G₀W₀'s levels is off by 22.7%, and misses the limits too. On 7 more (alcohols, oxides of nitrogen and C2H2), which are too few to judge, the two are off by 12.5% and 20.6%, or 16.1% and 19.5% with a rough value for SiMe4.", "The rates, and the cross sections away from the peak, aren't checked.", "On 240 measured photoelectron bands up to 20 eV, of 50 small closed-shell molecules with no metal (matched in order), G₀W₀ is off by a mean of 0.24 eV (1.6%) and at most 1.0 eV, which passes the limit of 3% that was set beforehand. On 58 measured first bands of closed shells, many with heavy atoms, G₀W₀ is off by a mean of 0.15 eV (1.3%) and at most 0.5 eV, which passes the limit of 3% that was set beforehand. Radicals' aren't checked.", "On 16 measured polarisabilities (of hydrides, halides, three metallocenes and OsO4), ωB97M-V is off by a mean of 0.31 Å³ (3.6%), which passes the limit of 6% that was set beforehand, as do its trends. Its mean signed error is -2.2%, and its largest is 0.93 Å³. Its differences between related molecules are 11% off, and 23 of the 23 that are clearly not zero have the right sign."], "vertical_ionisation_energy_eV": {"ωB97M-V": 12.49, "PBE0-D3(BJ)": 12.39, "r²SCAN-D4": 12.14, "B2GP-PLYP-D3(BJ)": 12.7, "CCSD(T)": 12.81}, "Hartree–Fock_orbitals_[binding_eV,kinetic_eV,electrons]": [[13.1, 35.1, 4, "moved to the ionisation energy"], [17.6, 77.7, 2], [18.3, 82.0, 2], [18.4, 94.8, 4], [18.9, 91.1, 8], [20.1, 84.8, 8], [23.3, 75.4, 8], [23.7, 61.6, 2], [24.6, 65.2, 2], [27.1, 73.7, 2], [28.8, 67.0, 2], [31.1, 53.0, 2], [45.3, 105.0, 8], [47.9, 90.9, 4], [307.8, 435.7, 4], [314.7, 436.5, 4], [717.5, 1013.4, 12]], "BEB_cross_section_Å²": {"15 eV": 0.374, "20 eV": 1.23, "30 eV": 4.25, "50 eV": 8.17, "70 eV": 9.93, "100 eV": 10.8, "200 eV": 10.0, "500 eV": 6.7, "1000 eV": 4.29}, "its_peak": {"eV": 116, "Å²": 10.9}, "BEB_rate_coefficient_for_Maxwellian_electrons_m³_per_s": {"kT = 2 eV": {"value": 4.7e-17, "with_the_methods'_highest_and_lowest_ionisation_energies": [3.9e-17, 5.8e-17]}, "kT = 3 eV": {"value": 5.7e-16, "with_the_methods'_highest_and_lowest_ionisation_energies": [5e-16, 6.5e-16]}, "kT = 5 eV": {"value": 5.4e-15, "with_the_methods'_highest_and_lowest_ionisation_energies": [5.1e-15, 5.9e-15]}, "kT = 10 eV": {"value": 4.2e-14, "with_the_methods'_highest_and_lowest_ionisation_energies": [4.1e-14, 4.4e-14]}}, "on_G₀W₀'s_levels": {"G₀W₀_levels_[binding_eV,kinetic_eV,electrons,make-up]": [[12.8, 41.0, 4, "84% C 2p"], [15.6, 81.9, 2, "73% F 2p, 21% C 2p"], [15.9, 96.8, 4, "100% F 2p"], [16.2, 84.7, 2, "81% F 2p"], [16.6, 90.6, 8, "96% F 2p"], [17.6, 84.9, 8, "98% F 2p"], [21.1, 77.1, 8, "72% F 2p"], [21.2, 59.8, 2, "52% C 2p, 43% F 2p"], [22.1, 67.1, 2, "53% F 2p, 32% C 2p"], [24.2, 76.5, 2, "39% F 2p, 23% C 2p"], [25.5, 67.5, 2, "29% C 2p, 27% C 2s"], [27.0, 54.1, 2, "67% C 2s, 21% C 2p"], [39.0, 105.3, 8, "81% F 2s"], [40.4, 89.2, 4, "67% F 2s, 21% C 2s", "DFT's"], [281.5, 435.2, 4, "99% C 1s", "DFT's"], [287.9, 435.9, 4, "99% C 1s", "DFT's"], [675.5, 1012.8, 12, "100% F 1s", "DFT's"]], "BEB_cross_section_Å²": {"15 eV": 0.286, "20 eV": 1.73, "30 eV": 5.49, "50 eV": 9.92, "70 eV": 11.8, "100 eV": 12.7, "200 eV": 11.6, "500 eV": 7.67, "1000 eV": 4.88}, "its_peak": {"eV": 112, "Å²": 12.7}, "BEB_rate_coefficient_for_Maxwellian_electrons_m³_per_s": {"kT = 2 eV": 4.6e-17, "kT = 3 eV": 6.5e-16, "kT = 5 eV": 6.8e-15, "kT = 10 eV": 5.3e-14}, "agreement": "Its first level, at 12.77 eV, is 2% above ωB97M-V's vertical ionisation energy. Its peak is 17% above that on Hartree–Fock's levels, and its rate at kT = 3 eV is 15% above theirs."}, "in_ωB97M-V": {"dipole_moment_D": 0.01, "mean_polarisability_Å³": 7.97}, "atoms_in_ωB97X-D3(BJ)_Å": "F 0.000 0.000 0.000; C 0.553 1.095 0.532; F 0.192 2.147 -0.211; F 0.051 1.261 1.760; C 2.023 0.969 0.579; C 3.210 0.871 0.613; C 4.681 0.753 0.654; F 5.088 0.295 1.843; F 5.256 1.942 0.445; F 5.115 -0.091 -0.289", "run_times": ["ωB97X-D3(BJ) relaxations of a neutral species, with its vibrations, and its single points in four functionals and with spin–orbit coupling, and its ions at that structure, its Hartree–Fock orbitals and its dipole in small fields, in PySCF (10 atoms): 891 s on 8 vCPUs (AMD EPYC).", "ωB97X-D3(BJ) single points of a neutral and its cation, with the neutral's Hartree–Fock orbitals and G0W0 levels, in PySCF (10 atoms): 67 s on 8 vCPUs (Intel Xeon)."]}